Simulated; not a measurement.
{"formula": "TlCl", "space_group": "Pm-3m", "property": "the elastic constants, and the bulk, shear and Young's moduli", "method": {"name": "small strains, starting from the crystal as relaxed in LAK", "program": "VASP 6.6.1", "run_in": "LAK", "as_run": ["VASP strained the relaxed crystal, in LAK."], "in_general": "The cell is strained slightly along each independent direction, its atoms are relaxed, and the elastic constants are read from the stresses, in the ground state's own method and magnetic order. The moduli are Hill's means for a dense polycrystal at 0 K. They say how a perfect crystal gives at first, and nothing of when it yields or breaks. Our DFT code, VASP or ABINIT gives the forces and stresses, and our own scripts fit the constants to them. Outside our DFT code they also relax the atoms, and they correct VASP's stress for its cutoff."}, "notes": ["VASP strained the relaxed crystal, in LAK."], "structure": {"cell": {"a": 3.916}, "sites": [["Tl", "1a", 0, 0, 0], ["Cl", "1b", 0.5, 0.5, 0.5]], "relaxed_in": "LAK", "starting_structure": "a measured one from the Crystallography Open Database"}, "values": {"bulk_modulus_in_GPa": 28, "shear_modulus_in_GPa": 10, "Young's_modulus_in_GPa": 27}, "notes_on_the_results": {"notes": ["Elastic constants in GPa (atoms relaxed under strains of about 1%): C₁₁ = 47.5, C₁₂ = 19.0, C₄₄ = 8.2.", "A polycrystal, by Hill's mean: bulk modulus 28.5 GPa, shear modulus 10.2 GPa, Young's modulus 27.4 GPa, Poisson's ratio 0.34."]}, "run_times": {"this_calculation": ["The learned potential PET-OMat, finite-difference Hessian to precondition DFT's relaxation, 2 runs (2 atoms): 1 s each on 4 vCPUs (AMD EPYC).", "VASP, LAK relaxation in a fixed cell for the elastic constants, 2 runs (2 atoms, 500 k-points, 1 step): 50 to 57 s each on 4 vCPUs (AMD EPYC).", "Together these used 7.3 vCPU-minutes."]}}